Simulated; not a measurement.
{"formula": "CaCuAs2O7", "space_group": "P2_1/c", "property": "orbital make-up of the electronic states", "method": {"name": "r²SCAN+U (U = 3 eV on Cu), with Löwdin's projections of the states", "program": "our DFT code", "known_error": "In our tests on eleven compounds of Cr to Ni, VASP's U, which acts on other orbitals than our DFT code's, gave the d states 1 to 9 points more of the valence edge, in one made the lowest empty state another band's, and moved the d states' centre up by up to 0.4 eV and the anion's p down by up to 0.6 in the five where those were compared, while another choice of orbitals often changes a share by 10 to 60% of itself."}, "notes": ["Our DFT code projects the states on free atoms' orbitals, made orthogonal by Löwdin's method, and our own script averages over energy, so counts and shares are approximate.", "A shell's centre is the mean energy of the middle 80% of its filled states, over all its element's atoms, and its marks are the means around their 10% and 90% points. Its count includes its share of the bonds, so a formally empty shell has one too.", "What a shell has below the lowest energy that is counted, as in the 2s bands of N, O and F, is left out, so its count can be short.", "Energies are from the valence-band top, and states are counted down to −12 eV, or −17 for As 4s. A shell may have gaps between its marks, so its centre is a mean and needn't be a level. Weight in a distant band can pull a mark far out, and the centre too.", "The U lowers the filled states of the shell that it acts on and raises the empty ones, so these figures depend on its size.", "The shares of the highest filled and the lowest empty state are means over any states that are degenerate with them. Those within 0.3 eV can differ, since a flatter band nearby can outweigh that state.", "The rest of the states lies in shells that aren't named, such as most elements' outer s, or in no orbital, as between the atoms. Most metals' empty p shells aren't projected on, so their neighbours' counts and shares take in part of that weight.", "The empty d shell of Ca is projected on for the shares, and not for the counts.", "The d shell of Ca is wide enough to take in part of the neighbours' states, so its weight in the filled states can be too high.", "The remaining notes are on the crystal's structure and ground state.", "In our tests on ten oxides and oxychlorides of divalent Cu, the gap in r²SCAN with a U missed measured ones by 0.4 eV on average, and was from 1.0 too narrow to 0.4 too wide.", "r²SCAN+U can choose the wrong magnetic order, or give one to a crystal that really has none."], "caution": "The crystal's structure or ground state is in some doubt; see the notes after the results.", "structure": {"cell": {"a": 7.234, "b": 8.932, "c": 9.275, "beta": 109.55}, "sites": [["Ca", "4e", 0.2495, 0.0658, 0.4432], ["Cu", "4e", 0.2135, 0.0522, 0.8171], ["As", "4e", 0.0211, 0.6992, 0.4545], ["As", "4e", 0.4189, 0.7385, 0.7342], ["O", "4e", 0.0025, 0.5886, 0.3044], ["O", "4e", 0.01, 0.6195, 0.9138], ["O", "4e", 0.153, 0.1786, 0.9651], ["O", "4e", 0.2486, 0.6407, 0.5809], ["O", "4e", 0.3477, 0.5816, 0.2159], ["O", "4e", 0.3681, 0.2295, 0.8005], ["O", "4e", 0.4256, 0.6432, 0.8902]], "relaxed_in": "r²SCAN+U (U = 3 eV on Cu)", "starting_structure": "a measured one from the Crystallography Open Database"}, "values": {"filled_shells": {"Cu 3d": {"electrons_per_atom": 9.2, "centre_eV": -2.87, "lower_mark_eV": -5.1, "upper_mark_eV": -0.8}, "As 4s": {"electrons_per_atom": 0.5, "centre_eV": -8.75, "lower_mark_eV": -9.8, "upper_mark_eV": -6.0}, "As 4p": {"electrons_per_atom": 1.2, "centre_eV": -4.81, "lower_mark_eV": -7.1, "upper_mark_eV": -2.3}, "O 2p": {"electrons_per_atom": 5.0, "centre_eV": -2.52, "lower_mark_eV": -6.1, "upper_mark_eV": -0.6}}, "shares_within_0.3_eV_of_the_valence_band_top_percent": {"O 2p": 75, "Cu 3d": 21, "Ca 3d": 1, "As 4p": 1, "the rest": 3}, "shares_within_0.3_eV_of_the_conduction_band_bottom_percent": {"Cu 3d": 69, "O 2p": 22, "As 4p": 1, "As 4s": 1, "the rest": 6}, "shares_of_the_highest_filled_state_percent": {"O 2p": 75, "Cu 3d": 21, "Ca 3d": 1, "the rest": 3}, "shares_of_the_lowest_empty_state_percent": {"Cu 3d": 69, "O 2p": 21, "As 4p": 2, "As 4s": 1, "Ca 3d": 1, "the rest": 6}}, "ground_state": {"method": "r²SCAN+U", "program": "our DFT code", "energy_above_hull_meV_per_atom": 8, "magnetic_order": "antiferromagnetic"}, "notes_on_the_results": {"notes": ["The remaining notes are on the crystal's structure and ground state.", "The electrons with a U may settle in several states, and this is the lowest that a search found in this cell."]}, "run_times": {"this_property": ["Our DFT code, r²SCAN+U single point with density of states, 2 runs (44 atoms, 36 k-points, 392-point k-mesh for the density of states, spin-polarised): 9.2 to 10 min each on 16 vCPUs (AMD EPYC).", "Of these, the runs added for the analysis of the shells (methods run: r²SCAN+U) used 2.8 vCPU-hours.", "Of these, the runs added for the analysis of the band edges (methods run: r²SCAN+U) used 2.4 vCPU-hours.", "A calculation may also rest on runs that weren't added for it."]}}